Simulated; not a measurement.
{"formula": "Cs2NaTlBr6", "space_group": "Fm-3m", "property": "electric field gradients and quadrupole couplings", "method": {"name": "r²SCAN+rVV10", "program": "dft", "known_error": "In our tests on 74 crystals, 83 quadrupole couplings of various elements lay typically 10% from the measured ones, and within 25% four times in five, though small ones can be far off."}, "notes": ["The gradients are for atoms at rest. Vzz is the tensor's principal value of largest size. A coupling is the size of eQVzz/h, for the isotope's tabulated quadrupole moment Q (Stone, IAEA, INDC(NDS)-0833, 2021).", "Spin–orbit coupling is left out, which can move the gradients at and beside Tl. In our tests it moved some heavy elements' by next to nothing, and Bi's in Bi₂Se₃ by over half.", "The remaining notes are on the crystal's structure and ground state.", "The gap of a halide in r²SCAN+rVV10 is typically 25 to 35% too narrow, by our tests."], "structure": {"cell": {"a": 11.157}, "sites": [["Cs", "8c", 0.25, 0.25, 0.25], ["Na", "4a", 0, 0, 0], ["Tl", "4b", 0.5, 0.5, 0.5], ["Br", "24e", 0.2546, 0, 0]], "relaxed_in": "r²SCAN+rVV10", "starting_structure": "a calculated one from the Materials Project"}, "values": {"sites": {"Cs": {"Vzz_1e21_V_per_m2": 0.0}, "Na": {"Vzz_1e21_V_per_m2": 0.0}, "Tl": {"Vzz_1e21_V_per_m2": 0.0}, "Br": {"Vzz_1e21_V_per_m2": 28.9, "asymmetry": 0.0, "Vzz_axis": "along ⟨100⟩ (along its bonds to Na and Tl)", "isotope": "79Br", "quadrupole_coupling_size_MHz": 216, "highest_NQR_line_MHz": 108}}}, "ground_state": {"method": "r²SCAN+rVV10", "program": "dft", "energy_above_hull_meV_per_atom": 9, "magnetic_order": "none"}, "notes_on_the_results": {"notes": ["Among the atoms of Br, Vzz lies along 3 different directions.", "By Löwdin's projections, Br's p orbital along the axis of Vzz holds 1.65 electrons, and the two across it 1.89 each on average. These counts move charge from anions to cations, so they compare only between sites with like neighbours, and to about 0.03 electron. In our tests such counts followed large changes of a gradient, but not always those of about 10%."]}, "run_times": {"this_property": ["r²SCAN+rVV10 single point with electric field gradients (10 atoms, 5×5×5 k-mesh): 7 s on 4 vCPUs (AMD EPYC).", "r²SCAN+rVV10 single point (10 atoms, 5×5×5 k-mesh): 9 s on 4 vCPUs (AMD EPYC).", "Together these used 64 vCPU-seconds."]}}